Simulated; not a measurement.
{"formula": "Zr4IrSi", "space_group": "P4/mcc", "property": "Bader charges", "method": {"name": "r²SCAN, with Bader's analysis of the density", "program": "our DFT code", "known_error": "In our tests on over 100 crystals, our DFT code's and VASP's mean charges of an element differed by 0.01 e in the median, and by about 0.3 e at most, in perchlorates, where our DFT code's match a calculation with all the electrons."}, "notes": ["A Bader charge is not an oxidation state: in a salt it's usually smaller, and in an alloy it also counts how the atoms share the space.", "Our own script averages the atoms' charges, and gives any maximum of the density on a bond between two like atoms of a non-metal or metalloid to those atoms.", "Electrons between the atoms, as in an electride, count as an atom's unless the density has a maximum there.", "The values leave out spin–orbit coupling."], "values": {"mean_charges_e": {"Zr": 0.97, "Ir": -2.15, "Si": -1.75}, "mean_basin_volumes_Å3": {"Zr": 18.0, "Ir": 24.8, "Si": 22.8}}, "structure": {"cell": {"a": 6.57, "c": 5.533}, "sites": [["Zr", "8m", 0.1616, 0.3351, 0], ["Ir", "2a", 0, 0, 0.25], ["Si", "2c", 0.5, 0.5, 0.25]], "relaxed_in": "r²SCAN", "starting_structure": "a calculated one from the Alexandria database"}, "ground_state": {"method": "r²SCAN", "program": "our DFT code", "energy_above_hull_meV_per_atom": 76, "magnetic_order": "none"}, "run_times": {"this_property": ["Our DFT code, r²SCAN single point with Bader charges (12 atoms, 360 k-points): 30 s on 4 vCPUs (AMD EPYC)."]}}